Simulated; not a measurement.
{"formula": "VC10N2H8F3", "space_group": "I222", "property": "Bader charges", "method": {"name": "r²SCAN+rVV10, with Bader's analysis of the density", "program": "our DFT code", "known_error": "In our tests on over 100 crystals, our DFT code's and VASP's mean charges of an element differed by 0.01 e in the median, and by about 0.3 e at most, in perchlorates, where our DFT code's match a calculation with all the electrons."}, "notes": ["Sites are numbered by element in the order of the structure's list, and are given only where an element's atoms differ by 0.05 e or more.", "A Bader charge is not an oxidation state: in a salt it's usually smaller, and in an alloy it also counts how the atoms share the space.", "Our own script averages the atoms' charges, and gives any maximum of the density on a bond between two like atoms of a non-metal or metalloid to those atoms.", "The remaining notes are on the crystal's structure and ground state.", "Without a U, the gap in r²SCAN+rVV10 of a compound with moments on an open d shell can be several times too narrow.", "r²SCAN+rVV10 can choose the wrong magnetic order, or give one to a crystal that really has none."], "values": {"mean_charges_e": {"N": -1.35, "H": 0.12, "V": 2.06, "C": 0.19, "F": -0.74}, "charges_of_unlike_sites_e": {"C1": -0.02, "C2": 0.51, "C3": -0.03}, "mean_basin_volumes_Å3": {"N": 13.2, "H": 5.7, "V": 7.8, "C": 10.6, "F": 15.4}}, "structure": {"cell": {"a": 3.846, "b": 10.69, "c": 11.283}, "sites": [["N", "4i", 0, 0, 0.1877], ["H", "8k", 0.1985, 0.1888, 0.4164], ["H", "8k", 0.1913, 0.1794, 0.1954], ["V", "2a", 0, 0, 0], ["C", "4i", 0, 0, 0.4348], ["C", "8k", 0.1066, 0.1008, 0.2487], ["C", "8k", 0.1069, 0.1054, 0.3712], ["F", "2b", 0.5, 0, 0], ["F", "4g", 0, 0.1743, 0]], "relaxed_in": "r²SCAN+rVV10", "starting_structure": "a measured one from the Crystallography Open Database"}, "ground_state": {"method": "r²SCAN+rVV10", "program": "our DFT code", "energy_above_hull_meV_per_atom": 182, "magnetic_order": "antiferromagnetic"}, "run_times": {"this_property": ["Our DFT code, r²SCAN+rVV10 single point with Bader charges (48 atoms, 96 k-points, spin-polarised): 73 s on 16 vCPUs (AMD EPYC)."]}}